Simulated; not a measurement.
{"material": "A free film of β (C2/m) Ga2O3 with (100) faces, 6 layers of cations thick, in a 2×1 cell, at its crystal's own lattice, bare, doped with 1 × (1 In for Ga) in the cell", "series": ["A free film of β (C2/m) Ga2O3 with (100) faces, 6 layers of cations thick, in a 2×1 cell, at its crystal's own lattice, bare, doped with 1 × (a dopant's neutral group) in the cell. What changes is the dopant."], "method": "Plane-wave PAW DFT in VASP 6.6.1, with static nuclei and a 600 eV cutoff, on a neutral periodic film of Ga23InO36 with 14 Å of vacuum and a dipole correction. It was cut from the crystal's r²SCAN+rVV10 structure (indexed on a cell of 12.246, 3.042 and 5.813 Å at 90.0°, 103.8° and 90.0°), with a face of 6.084 × 5.813 Å at 90.0°. Energies are on a 3×3 k-mesh. Levels are on a 3×4 one with Γ, which can miss a band's edge, and so are HSE06's energies, as differences from r²SCAN+rVV10's. One-shot HSE06 is HSE06's energy and levels on r²SCAN+rVV10's orbitals, without self-consistency. There is no vibrational energy, substrate or electrode. The cell has 24 cation sites, 4 in each layer, so the dopants aren't dilute. At each depth the learned potential PET-MAD, with an electrostatic term of ours, searched their sites and surroundings, from the undoped film's r²SCAN+rVV10 structure. The dopants stay in the named layers of cations, or for an anion beside them, and anything that only balances their charge may lie about a layer further. The middle is only 2 layers under a face's, so it isn't the bulk. It is both central layers, which dopants may share, so the sign of the vacuum's step there can depend on which the search took. r²SCAN+rVV10 relaxed the lowest few, with every atom free and steps from PET-MAD, and the other functionals' values are single points on the lowest that keeps the phase, or failing that the lowest. For the solution energy the undoped film takes up 1 cation of bixbyite In2O3 and gives off 1 cation of β-Ga2O3. By our own mark, a doped film keeps its phase if the bonds of the half of its cations that lie furthest from the dopants are, as vectors, within 0.16 Å of the undoped film's on average.", "known_errors": ["r²SCAN+rVV10's segregation energies, against 4 estimated from annealed surfaces (Y in ZrO2 and Al2O3, Ca in MgO and Mg in Al2O3): 143% off on average (our mark is 50%), and 3 are too large in size; 4 of 4 have the right sign. This missed our marks. Their trends across dopants, and the solution energies, are unchecked.", "The crystals' ionisation energies in HSE06, one-shot or self-consistent, against 9 from photoemission on oxides and GaN: 7% off on average (our mark is 10%), and 3 are too large in size; the changes between them are 71% off (mark 50%), and 24 of 27 go the right way. This missed our marks.", "A search with twice the effort, from another seed, found a lower form, by over 0.05 eV a cell, in 3 of 35 of the dopants' depths that keep their phase. The largest gain was 1.05 eV a cell, or 70% of their mean solution energy.", "In PBEsol, Quantum ESPRESSO's energies for each area differ from VASP's by 1.1% on average, in 82 of our bare films.", "On average over the 11 of our bare Ga2O3 films that had both, one-shot HSE06 differs from self-consistent HSE06 by 0.3% in the energy for each area, +0.09 eV (+1.2%) in the ionisation energy and +0.02 eV (+0.5%) in the gap.", "A dopant's own empty level may be further off. One-shot gaps are wider than self-consistent ones by 10% in TiO2, 32% in CeO2, and within 5% of them in our other compounds that had both.", "A doped film often has several nearly tied forms, and which is lowest can change the vacuum's step by 1 eV, or as much as its whole size."], "thickness_at_the_crystal's_density_nm": 1.78, "segregation_energy_eV_per_In": {"about": "The film's energy with the dopants there, over that with them in its middle.", "in the top layer": {"r²SCAN+rVV10": -0.415, "r²SCAN": -0.395, "PBEsol": -0.378, "LDA": -0.421, "one-shot HSE06": -0.387, "methods_agree_on_the_sign": "yes"}, "in the second layer": {"r²SCAN+rVV10": -0.065, "r²SCAN": -0.066, "PBEsol": -0.063, "LDA": -0.063, "one-shot HSE06": -0.069, "methods_agree_on_the_sign": "yes"}}, "about_the_edges": "Against the vacuum beside each face. The film's own edges are its last filled and first empty levels, wherever in the film they lie.", "the_undoped_film's_own_edges_eV": {"r²SCAN+rVV10": {"top": {"ionisation_energy": 7.34, "electron_affinity": 4.44}, "bottom": {"ionisation_energy": 7.34, "electron_affinity": 4.44}, "gap": 2.9}, "one-shot HSE06": {"top": {"ionisation_energy": 8.18, "electron_affinity": 4.12}, "bottom": {"ionisation_energy": 8.18, "electron_affinity": 4.12}, "gap": 4.05}}, "about_the_sites": "Coordinations are Hoppe's effective ones, with their weighted bond lengths, and charges are Bader's.", "with_the_dopants": {"in the top layer": {"search": "PET-MAD relaxed 176 starts, of which 0 left the phase, and r²SCAN+rVV10 relaxed 1. Of PET-MAD's starts, 2 came from the forms that like dopants or hosts take.", "r²SCAN+rVV10_change_in_the_bonds_far_from_them_A": 0.0, "that_change_in_each_layer_from_the_top_A": [0.12, 0.02, 0.0, 0.0, 0.0, 0.0], "solution_energy_eV_per_In": {"r²SCAN+rVV10": -0.053, "r²SCAN": -0.045, "PBEsol": -0.031, "LDA": -0.101, "one-shot HSE06": -0.1, "methods_agree_on_the_sign": "yes"}, "change_from_the_undoped_film_in_the_top's_vacuum_over_the_bottom's_eV": {"r²SCAN+rVV10": -0.27, "r²SCAN": -0.27, "PBEsol": -0.26, "LDA": -0.25}, "the_film's_own_edges_eV": {"r²SCAN+rVV10": {"top": {"ionisation_energy": 6.91, "electron_affinity": 4.18}, "bottom": {"ionisation_energy": 7.18, "electron_affinity": 4.45}, "gap": 2.73}, "one-shot HSE06": {"top": {"ionisation_energy": 7.67, "electron_affinity": 3.87}, "bottom": {"ionisation_energy": 7.94, "electron_affinity": 4.14}, "gap": 3.8}}, "r²SCAN+rVV10_sites": [{"what": "In", "depth_under_the_top_layer_A": -0.44, "coordination": 5.0, "bond_A": 2.108, "bader_charge_e": 1.95}]}, "in the second layer": {"search": "PET-MAD relaxed 175 starts, of which 0 left the phase, and r²SCAN+rVV10 relaxed 1. Of PET-MAD's starts, 1 came from the forms that like dopants or hosts take.", "r²SCAN+rVV10_change_in_the_bonds_far_from_them_A": 0.0, "that_change_in_each_layer_from_the_top_A": [0.04, 0.11, 0.04, 0.0, 0.0, 0.0], "solution_energy_eV_per_In": {"r²SCAN+rVV10": 0.296, "r²SCAN": 0.284, "PBEsol": 0.284, "LDA": 0.257, "one-shot HSE06": 0.218, "methods_agree_on_the_sign": "yes"}, "change_from_the_undoped_film_in_the_top's_vacuum_over_the_bottom's_eV": {"r²SCAN+rVV10": -0.17, "r²SCAN": -0.17, "PBEsol": -0.14, "LDA": -0.14}, "the_film's_own_edges_eV": {"r²SCAN+rVV10": {"top": {"ionisation_energy": 7.18, "electron_affinity": 4.41}, "bottom": {"ionisation_energy": 7.35, "electron_affinity": 4.58}, "gap": 2.77}, "one-shot HSE06": {"top": {"ionisation_energy": 8.02, "electron_affinity": 4.1}, "bottom": {"ionisation_energy": 8.18, "electron_affinity": 4.27}, "gap": 3.92}}, "r²SCAN+rVV10_sites": [{"what": "In", "depth_under_the_top_layer_A": 3.39, "coordination": 5.9, "bond_A": 2.126, "bader_charge_e": 1.99}]}, "in the middle": {"search": "PET-MAD relaxed 175 starts, of which 0 left the phase, and r²SCAN+rVV10 relaxed 1. Of PET-MAD's starts, 1 came from the forms that like dopants or hosts take.", "r²SCAN+rVV10_change_in_the_bonds_far_from_them_A": 0.01, "that_change_in_each_layer_from_the_top_A": [0.0, 0.01, 0.03, 0.11, 0.04, 0.01], "solution_energy_eV_per_In": {"r²SCAN+rVV10": 0.361, "r²SCAN": 0.35, "PBEsol": 0.347, "LDA": 0.32, "one-shot HSE06": 0.287, "methods_agree_on_the_sign": "yes"}, "change_from_the_undoped_film_in_the_top's_vacuum_over_the_bottom's_eV": {"r²SCAN+rVV10": -0.15, "r²SCAN": -0.15, "PBEsol": -0.12, "LDA": -0.13}, "the_film's_own_edges_eV": {"r²SCAN+rVV10": {"top": {"ionisation_energy": 7.2, "electron_affinity": 4.43}, "bottom": {"ionisation_energy": 7.35, "electron_affinity": 4.58}, "gap": 2.77}, "one-shot HSE06": {"top": {"ionisation_energy": 8.04, "electron_affinity": 4.12}, "bottom": {"ionisation_energy": 8.19, "electron_affinity": 4.26}, "gap": 3.92}}, "r²SCAN+rVV10_sites": [{"what": "In", "depth_under_the_top_layer_A": 9.34, "coordination": 5.9, "bond_A": 2.124, "bader_charge_e": 1.98}]}}, "r²SCAN+rVV10_structure_with_the_dopants_in_the_top_layer": {"cell_A": [[6.084, 0.0, 0.0], [0.0, 5.813, 0.0], [0.0, 0.0, 30.0]], "fractional_positions": {"O": "0.2305 0.7161 0.7674; 0.7682 0.7161 0.7674; 0.2303 0.2620 0.7668; 0.7683 0.2620 0.7668; 0.4994 0.9881 0.7012; 0.9994 0.9856 0.6983; 0.9993 0.4926 0.6925; 0.4993 0.4951 0.6914; 0.7488 0.2092 0.6298; 0.2500 0.2092 0.6298; 0.7492 0.7677 0.6277; 0.2495 0.7677 0.6277; 0.4993 0.9670 0.5668; 0.9993 0.9675 0.5665; 0.9993 0.5206 0.5647; 0.4993 0.5203 0.5646; 0.7492 0.2381 0.5003; 0.2496 0.2381 0.5003; 0.7493 0.7498 0.4965; 0.2493 0.7498 0.4965; 0.9994 0.4676 0.4322; 0.4994 0.4676 0.4322; 0.9994 0.0208 0.4302; 0.4994 0.0207 0.4302; 0.7494 0.2201 0.3691; 0.2494 0.2201 0.3691; 0.7495 0.7772 0.3672; 0.2494 0.7772 0.3672; 0.4995 0.4936 0.3048; 0.9995 0.4935 0.3048; 0.4995 0.9999 0.2975; 0.9995 0.9999 0.2975; 0.7495 0.7136 0.2332; 0.2495 0.7136 0.2332; 0.7494 0.2818 0.2326; 0.2494 0.2818 0.2326", "In": "0.4993 0.4890 0.7616", "Ga": "0.9994 0.4897 0.7560; 0.7558 0.9882 0.7352; 0.2431 0.9882 0.7352; 0.7494 0.4882 0.6578; 0.2492 0.4882 0.6578; 0.4994 0.0022 0.6350; 0.9994 0.0032 0.6338; 0.7489 0.7312 0.5608; 0.2498 0.7312 0.5608; 0.4994 0.2432 0.5351; 0.9994 0.2443 0.5349; 0.4993 0.7444 0.4618; 0.9993 0.7445 0.4618; 0.7493 0.2574 0.4360; 0.2494 0.2574 0.4360; 0.4994 0.9842 0.3626; 0.9994 0.9842 0.3626; 0.2495 0.4991 0.3389; 0.7495 0.4991 0.3389; 0.2495 0.9984 0.2620; 0.7495 0.9984 0.2620; 0.4995 0.4974 0.2416; 0.9995 0.4974 0.2416"}}, "run_times": ["a crystal's r²SCAN+rVV10 relaxation in VASP, with steps from PET-MAD (10 atoms): 616 s on 16 vCPUs (AMD EPYC).", "a search of the faces with the learned potential PET-MAD, 4 runs (30 to 60 atoms): 108 to 244 s each on 16 vCPUs (AMD EPYC).", "a film's r²SCAN+rVV10 relaxation in VASP, with steps from PET-MAD (30 atoms): 714 s on 16 vCPUs (Intel Xeon).", "a film's r²SCAN+rVV10 relaxation in VASP, with steps from PET-MAD, 4 runs (60 atoms): 859 to 1,512 s each on 32 vCPUs (AMD EPYC, Intel Xeon).", "a search of the dopants' sites with the learned potential PET-MAD, 6 runs (60 atoms): 50 to 85 s each on 32 vCPUs (AMD EPYC, Intel Xeon).", "a search of the dopants' sites with the learned potential PET-MAD, 3 runs (60 atoms): 18 to 55 s each on 8 vCPUs (AMD EPYC).", "a film's single points in VASP, in r²SCAN+rVV10, r²SCAN, PBEsol and the LDA, with Bader's charges by critic2, 4 runs (60 atoms): 1,239 to 17,586 s each on 32 vCPUs (AMD EPYC, Intel Xeon).", "a film's one-shot HSE06 single point in VASP, after one in r²SCAN+rVV10, 4 runs (60 atoms): 2,185 to 3,393 s each on 32 vCPUs (AMD EPYC).", "a crystal's single points in VASP, in r²SCAN+rVV10, r²SCAN, PBEsol and the LDA, with Bader's charges by critic2, 2 runs (10 to 20 atoms): 281 to 349 s each on 16 vCPUs (AMD EPYC, Intel Xeon).", "a crystal's one-shot HSE06 single point in VASP, after one in r²SCAN+rVV10, 2 runs (10 to 20 atoms): 464 to 770 s each on 16 vCPUs (AMD EPYC).", "a crystal's r²SCAN+rVV10 relaxation in VASP, with steps from PET-MAD (40 atoms): 3,182 s on 32 vCPUs (AMD EPYC).", "a crystal's single points in VASP, in r²SCAN+rVV10, r²SCAN, PBEsol and the LDA, with Bader's charges by critic2 (40 atoms): 2,667 s on 32 vCPUs (AMD EPYC).", "a crystal's one-shot HSE06 single point in VASP, after one in r²SCAN+rVV10 (40 atoms): 2,011 s on 32 vCPUs (AMD EPYC)."]}